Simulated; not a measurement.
{"formula": "CoGeS", "space_group": "P2_1/c", "property": "orbital make-up of the electronic states", "method": {"name": "r²SCAN, with Löwdin's projections of the states", "program": "our DFT code", "known_error": "In our tests on 61 crystals, our DFT code and VASP agreed within 0.05 eV on a centre and 1 point on a share nine times in ten, but another choice of orbitals often changes a share by 10 to 60% of itself, and typically moves a centre by 0.1 eV, or by 0.3 for an early metal's d and 0.7 for a metal's p."}, "notes": ["Our DFT code projects the states on free atoms' orbitals, made orthogonal by Löwdin's method, and our own script averages over energy, so counts and shares are approximate.", "A shell's centre is the mean energy of the middle 80% of its filled states, over all its element's atoms, and its marks are the means around their 10% and 90% points. Its count includes its share of the bonds, so a formally empty shell has one too.", "Energies are from the valence-band top, and states are counted down to −12 eV, or −17 for Ge 4s, Ge 4p and S 3p. A shell may have gaps between its marks, so its centre is a mean and needn't be a level. Weight in a distant band can pull a mark far out, and the centre too.", "The shares of the highest filled and the lowest empty state are means over any states that are degenerate with them. Those within 0.3 eV can differ, since a flatter band nearby can outweigh that state.", "The rest of the states lies in shells that aren't named, such as most elements' outer s, or in no orbital, as between the atoms. Most metals' empty p shells aren't projected on, so their neighbours' counts and shares take in part of that weight."], "caution": "The crystal's structure or ground state is in some doubt; see the notes after the results.", "structure": {"cell": {"a": 5.699, "b": 5.673, "c": 5.723, "beta": 112.07}, "sites": [["Co", "4e", 0.2082, 0.0106, 0.1983], ["Ge", "4e", 0.3555, 0.6344, 0.1257], ["S", "4e", 0.1534, 0.1296, 0.8191]], "relaxed_in": "r²SCAN", "starting_structure": "a calculated one from the Alexandria database"}, "values": {"filled_shells": {"Co 3d": {"electrons_per_atom": 7.9, "centre_eV": -2.0, "lower_mark_eV": -4.6, "upper_mark_eV": -0.9}, "Ge 4s": {"electrons_per_atom": 1.6, "centre_eV": -8.09, "lower_mark_eV": -11.0, "upper_mark_eV": -3.5}, "Ge 4p": {"electrons_per_atom": 2.5, "centre_eV": -3.56, "lower_mark_eV": null, "upper_mark_eV": -0.9}, "S 3p": {"electrons_per_atom": 4.4, "centre_eV": -4.87, "lower_mark_eV": -7.8, "upper_mark_eV": -1.7}}, "shares_within_0.3_eV_of_the_valence_band_top_percent": {"Co 3d": 41, "S 3p": 28, "Ge 4p": 22, "Ge 4s": 1, "the rest": 7}, "shares_within_0.3_eV_of_the_conduction_band_bottom_percent": {"Co 3d": 67, "S 3p": 22, "Ge 4p": 7, "Ge 4s": 2, "the rest": 2}, "shares_of_the_highest_filled_state_percent": {"Co 3d": 41, "S 3p": 32, "Ge 4p": 20, "Ge 4s": 1, "the rest": 6}, "shares_of_the_lowest_empty_state_percent": {"Co 3d": 71, "S 3p": 23, "Ge 4p": 5, "Ge 4s": 1, "the rest": 1}}, "ground_state": {"method": "r²SCAN", "program": "our DFT code", "energy_above_hull_meV_per_atom": 22, "magnetic_order": "none"}, "notes_on_the_results": {"notes": ["Part of Ge 4p lies far down, among the s bands, which pull its lower mark down to −10.2 eV, so that isn't given as a value.", "The remaining notes are on the crystal's structure and ground state.", "Learned potentials relaxed some other structures of this formula and put them higher, and DFT didn't calculate them, so one may still be lower.", "In r²SCAN, a gap as narrow as this crystal's is often half the real one, or less."]}, "run_times": {"this_property": ["Our DFT code, r²SCAN single point with density of states (12 atoms, 180 k-points, 1,210-point k-mesh for the density of states): 30 s on 16 vCPUs (AMD EPYC)."]}}